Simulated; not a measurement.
{"formula": "C14H19N7", "space_group": "P-1", "property": "relaxed structure and formation energy", "method": {"name": "r²SCAN+rVV10", "program": "dft", "known_error": "On molecular and organic crystals with hydrogen in our tests, none with a Hubbard U, it put 14 formation energies 0.1 eV per atom below their measured enthalpies, and made volumes 5% too small, on average. Its competing phases and elements may have used any of our builds. Put on one zero, their energies agreed within 0.13 meV per atom in nine of ten, but about one magnetic run in fifty ended in another state."}, "notes": ["The hull is built from a list of measured and predicted phases of these elements, in the same method. Most of those were relaxed by a learned potential and then loosely by DFT, which in a few left the potential's cell as it was.", "The formation energy leaves out zero-point energy, which matters with so much hydrogen.", "The cohesive energy is relative to free atoms, and not to free molecules.", "An organic compound can lie far above the hull and still keep, since its bonds change only over high barriers.", "The groups are judged by their atoms' distances, and leave out bonds to metals.", "A label such as C1 counts that element's sites, in the structure's order.", "The formation energy is relative to graphite, H₂ molecules and N₂ molecules.", "Our list of phases has no other structure of this formula, so none was compared.", "In a crystal of molecules, the gap in r²SCAN+rVV10 was typically 35 to 45% narrower than by G₀W₀ in our tests."], "structure": {"cell": {"a": 8.594, "b": 9.251, "c": 10.009, "alpha": 80.11, "beta": 66.04, "gamma": 87.67}, "sites": [["C", "2i", 0.0346, 0.454, 0.2189], ["C", "2i", 0.0842, 0.8552, 0.1107], ["C", "2i", 0.0887, 0.8044, 0.9872], ["C", "2i", 0.1617, 0.7514, 0.4314], ["C", "2i", 0.1824, 0.7235, 0.5783], ["C", "2i", 0.2019, 0.4419, 0.1221], ["C", "2i", 0.2367, 0.2932, 0.1527], ["C", "2i", 0.2626, 0.7892, 0.9021], ["C", "2i", 0.2874, 0.2997, 0.4726], ["C", "2i", 0.3097, 0.9159, 0.1971], ["C", "2i", 0.3186, 0.1489, 0.4828], ["C", "2i", 0.353, 0.1139, 0.6077], ["C", "2i", 0.3737, 0.2597, 0.79], ["C", "2i", 0.4423, 0.6896, 0.257], ["H", "2i", -0.0173, 0.784, 0.9608], ["H", "2i", 0.0198, 0.1139, 0.7943], ["H", "2i", 0.0488, 0.4544, 0.7609], ["H", "2i", 0.0672, 0.8357, 0.4382], ["H", "2i", 0.1105, 0.6513, 0.4158], ["H", "2i", 0.2305, 0.8243, 0.5932], ["H", "2i", 0.2222, 0.9982, 0.2492], ["H", "2i", 0.2539, 0.3704, 0.3911], ["H", "2i", 0.2699, 0.6353, 0.5808], ["H", "2i", 0.285, 0.5285, 0.0413], ["H", "2i", 0.2875, 0.3421, 0.8436], ["H", "2i", 0.315, 0.0759, 0.411], ["H", "2i", 0.3233, 0.7512, 0.7969], ["H", "2i", 0.3549, 0.2381, 0.1039], ["H", "2i", 0.3424, 0.1564, 0.8685], ["H", "2i", 0.3847, 0.0123, 0.6607], ["H", "2i", 0.4142, 0.5958, 0.3469], ["H", "2i", 0.4342, 0.9689, 0.1276], ["H", "2i", 0.4303, 0.6506, 0.1638], ["N", "2i", 0.0204, 0.6815, 0.7016], ["N", "2i", 0.1012, 0.2185, 0.2601], ["N", "2i", 0.2474, 0.8675, 0.0948], ["N", "2i", 0.3013, 0.3542, 0.5825], ["N", "2i", 0.3226, 0.8041, 0.3103], ["N", "2i", 0.3398, 0.2384, 0.6643], ["N", "2i", 0.359, 0.8276, 0.9673]], "relaxed_in": "r²SCAN+rVV10", "before_relaxation": {"source": "a measured one from the Crystallography Open Database", "space_group": "P-1", "cell": {"a": 8.681, "b": 9.447, "c": 10.104, "alpha": 80.02, "beta": 66.22, "gamma": 87.12}, "sites": [["C", "2i", 0.0327, 0.4526, 0.2248], ["C", "2i", 0.0893, 0.8529, 0.1114], ["C", "2i", 0.0975, 0.8044, 0.989], ["C", "2i", 0.1622, 0.7526, 0.4322], ["C", "2i", 0.1819, 0.7226, 0.5778], ["C", "2i", 0.1966, 0.4406, 0.1285], ["C", "2i", 0.2321, 0.2953, 0.1544], ["C", "2i", 0.2686, 0.7921, 0.9061], ["C", "2i", 0.2888, 0.2972, 0.4749], ["C", "2i", 0.3078, 0.915, 0.2009], ["C", "2i", 0.3161, 0.1497, 0.4875], ["C", "2i", 0.3504, 0.1154, 0.61], ["C", "2i", 0.377, 0.2592, 0.7879], ["C", "2i", 0.4414, 0.6921, 0.2602], ["H", "2i", 0.0063, 0.7836, 0.9657], ["H", "2i", 0.0101, 0.1268, 0.8093], ["H", "2i", 0.0304, 0.4619, 0.7642], ["H", "2i", 0.0745, 0.8252, 0.4372], ["H", "2i", 0.1263, 0.6634, 0.4128], ["H", "2i", 0.2266, 0.81, 0.5931], ["H", "2i", 0.2296, 0.9883, 0.2491], ["H", "2i", 0.2622, 0.352, 0.3991], ["H", "2i", 0.2636, 0.645, 0.5749], ["H", "2i", 0.2697, 0.515, 0.0594], ["H", "2i", 0.3008, 0.3324, 0.8383], ["H", "2i", 0.3118, 0.087, 0.425], ["H", "2i", 0.3132, 0.7606, 0.8137], ["H", "2i", 0.3373, 0.2545, 0.1035], ["H", "2i", 0.3549, 0.1681, 0.8586], ["H", "2i", 0.3759, 0.0229, 0.6494], ["H", "2i", 0.4157, 0.6073, 0.339], ["H", "2i", 0.4195, 0.9628, 0.1433], ["H", "2i", 0.4271, 0.6628, 0.1763], ["N", "2i", 0.0213, 0.68, 0.6992], ["N", "2i", 0.0999, 0.2205, 0.2597], ["N", "2i", 0.2488, 0.8667, 0.0985], ["N", "2i", 0.3045, 0.3523, 0.5816], ["N", "2i", 0.3225, 0.8058, 0.3137], ["N", "2i", 0.3412, 0.2376, 0.6642], ["N", "2i", 0.3623, 0.8295, 0.9715]]}}, "values": {"formation_energy_eV_per_atom": 0.002, "energy_above_hull_meV_per_atom": 235, "cohesive_energy_eV_per_atom": 4.65, "band_gap_eV": 4.45, "gap_is_direct": false, "least_direct_gap_eV": 4.5, "density_g_per_cm3": 1.32, "volume_Å3_per_atom": 8.95, "magnetic_order": "none", "covalent_groups_of_non_metals_per_formula_unit": {"C14H19N7": 1}, "dimensions_of_bonding": 0, "is_polar": false, "nearest_neighbours_Å": {"C–H": 1.08, "C–N": 1.33, "N–N": 1.35}, "neighbours": {"C1, C2, C7, C8, C9 and C12": "1 H at 1.08 Å, 1 N at 1.33 to 1.35 Å and 1 C at 1.38 to 1.40 Å (N–C–C 107 to 112°)", "C3, C6 and C11": "1 H at 1.08 Å and 2 C at 1.38 to 1.40 Å (C–C–C 104 to 105°)", "C4, C5, C13 and C14": "2 H at 1.09 to 1.10 Å (107 to 110° apart), 1 N at 1.45 to 1.46 Å and 1 C at 1.52 to 1.53 Å (N–C–C 110 to 112°)", "C10": "2 H at 1.09 Å (109° apart) and 2 N at 1.43 and 1.47 Å (N–C–N 116°)", "H1, H2, H3, H4, H5, H6, H7, H8, H9, H10, H11, H12, H13, H14, H15, H16, H17, H18 and H19": "1 C at 1.08 to 1.10 Å", "N1, N3 and N6": "1 N at 1.35 Å and 2 C at 1.35 to 1.47 Å", "N2, N4 and N7": "1 C at 1.33 to 1.34 Å and 1 N at 1.35 Å (C–N–N 105°)", "N5": "3 C (1 at 1.43, 1 at 1.45 and 1 at 1.46 Å)"}, "lowest_mixture_of_other_formulas": [{"formula": "NH3", "space_group": "P2_13", "share_of_atoms": 0.6, "formation_energy_eV_per_atom": -0.365, "structure_is_from": "the Materials Project"}, {"formula": "C", "share_of_atoms": 0.338}, {"formula": "C3H6N6", "space_group": "P2_1/c", "share_of_atoms": 0.062, "formation_energy_eV_per_atom": -0.23}], "energy_above_that_mixture_meV_per_atom": 235}, "measured": ["Measured at 89 K: a = 8.681 Å, b = 9.447 Å, c = 10.104 Å, α = 80.02°, β = 66.22° and γ = 87.12° (Cubanski et al., Dalton transactions, 2013; COD 7022271). The relaxed volume is 4.1% smaller. In the measured cell, the relaxed fractional coordinates put every atom but H within 0.09 Å of its measured place, and every H within 0.23 Å. A measured place of H is often rough, above all where it was found with X-rays, which hardly see H and put it too near the atom that it is bonded to."], "notes_on_the_results": {"notes": ["DFT reaches this structure both by itself and after a learned potential has taken the relaxation's first steps. No distortion of lower symmetry was looked for, except any that an order of spins or orbitals brings, so the crystal may be unstable against one.", "The strongest bonds, judged by their lengths, form separate C₁₄H₁₉N₇ groups, and the shortest contact between those is H–N at 2.25 Å. Between atoms other than H it is C–N at 3.27 Å.", "No moments survive from a start with parallel spins.", "The band gap is indirect, from the zone-boundary point k = (0.5, 0, 0) to the zone-boundary point k = (0.5, 0, 0.5). The least direct gap lies at a point near k = (0.59, 0.06, 0.31). Here k is in the reciprocal axes of the conventional cell."]}, "run_times": {"relaxation_and_ground_state": ["The learned potential PET-MAD, first guess at the structure, which DFT may not use (80 atoms): 87 s on 4 vCPUs (AMD EPYC).", "r²SCAN+rVV10 single point, 2 runs (80 atoms, 18 k-points, spin-polarised): 18 s each on 16 vCPUs (AMD EPYC).", "r²SCAN+rVV10 relaxation, 3 runs (80 atoms): from 18 s (12 k-points, 12 steps) to 29 s (64 k-points, 2 steps) on 16 vCPUs (AMD EPYC), summing to 75 s.", "r²SCAN+rVV10 single point with band energies, 3 runs (80 atoms, 18 k-points): from 15 s (bands at 30 k-points) to 26 s (bands at 68 k-points) on 16 vCPUs (AMD EPYC), summing to 65 s.", "Together these used 53 vCPU-minutes."]}}